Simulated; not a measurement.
{"formula": "Ti4C3", "space_group": "C2/m", "property": "electron–phonon coupling and superconductivity", "method": {"name": "Harmonic phonons and their coupling to the electrons by linear response in r²SCAN, without spin–orbit coupling, and then the isotropic Eliashberg equations, with an assumed μ* of 0.13, the conventional value (arXiv:cond-mat/9604124), which we take at the phonons' root mean square energy", "program": "dft", "known_error": "In our tests on 39 superconductors it gave 0.3 to 5.5 times the measured transition temperature, and typically 1.3 times, on 20 its λ was typically 1.5 times the value inferred from experiment, and a few metals that hardly superconduct, or don't, got transitions of up to 12 K."}, "notes": ["The mesh of phonons stands for a supercell 12 Å wide. The electrons' smearing of 0.4 eV, with which the phonons were calculated, can hide a weak charge-density wave. For the sums over the Fermi surface, the phonons and their coupling were interpolated onto a much denser mesh.", "A transition temperature of zero means that none was found down to 0.1 K.", "Our own script gets the gap at 0 K, which is Δ and not 2Δ, from the isotropic transition by Mitrović's fit, the coherence length from that gap, and the penetration depth from λ and the plasma energy, as means over directions for a crystal without defects."], "caution": "Some of these results are doubtful; see the notes after them.", "structure": {"cell": {"a": 11.187, "b": 3.093, "c": 5.251, "beta": 117.33}, "sites": [["Ti", "4i", 0.1315, 0, 0.4591], ["Ti", "4i", 0.3713, 0, 0.0248], ["C", "2a", 0, 0, 0], ["C", "4i", 0.2628, 0, 0.2671]], "relaxed_in": "r²SCAN", "starting_structure": "a calculated one from the Alexandria database"}, "values": {"electron_phonon_coupling_lambda": 0.34, "lambda_by_the_element_that_moves": {"Ti": 0.22, "C": 0.11}, "three_lowest_branches_share_of_lambda_percent": 20, "most_strongly_coupled_share_of_the_zone_that_gives_half_of_lambda_percent": 43, "superconducting_temperature_K": 0.15, "superconducting_temperature_at_other_mu_star_K": {"0.10": 0.56, "0.16": 0}, "superconducting_temperature_anisotropic_K": 0.24, "superconducting_temperature_by_mcmillans_formula_K": 0.17, "superconducting_temperature_by_allen_and_dynes_formula_K": 0.17, "superconducting_gap_meV": 0.023, "london_penetration_depth_nm": 71, "coherence_length_nm": 2400, "sommerfeld_coefficient_with_phonon_enhancement_mJ_per_K2_per_mol_of_formula_units": 8.0, "states_of_both_spins_at_fermi_level_per_eV_per_atom": 0.36, "plasma_energy_eV": 3.2, "root_mean_square_fermi_speed_1e6_m_per_s": 0.36, "coupling_weighted_logarithmic_mean_phonon_energy_meV": 41, "coupling_weighted_root_mean_square_phonon_energy_meV": 49, "lambda_times_mean_square_phonon_energy_meV2": 800, "phonon_energy_below_which_half_of_lambda_lies_meV": 37, "highest_phonon_energy_meV": 85}, "ground_state": {"method": "r²SCAN", "program": "dft", "energy_above_hull_meV_per_atom": 116, "magnetic_order": "none"}, "notes_on_the_results": {"notes": ["The anisotropic transition temperature is from equations that let the gap vary over the Fermi surface, and follow the density of states away from the Fermi level. At a quarter of that temperature, the middle 90% of the states at the Fermi level have gaps of 0.017 to 0.047 meV, a spread of 90% of their mean. With a transition under 1 K, that spread is unsure, and isn't among the values.", "With an eighth of the points on the mesh for the Fermi surface, λ comes out 1% higher, and the transition within 0.1 K. The full mesh's density of states is within 3% of the converged one. The phonons' own mesh wasn't refined. At q = (0, 0, 0.5), q = (0.5, 0.5, 0) and q = (1, 0, −0.5) in the reciprocal axes of the cell that is given, where a distortion would double the primitive cell, the phonons are merely interpolated, so an instability there could be missed."]}, "run_times": {"this_property": ["r²SCAN single point, 2 runs (7 atoms): 10 s (120 k-points) and 33 s (1,080 k-points) on 4 vCPUs (Intel Xeon).", "r²SCAN relaxation (7 atoms, 480 k-points, 3 steps): 6 s on 16 vCPUs (AMD EPYC).", "r²SCAN DFPT electron–phonon coupling with its ground state, Boltzmann resistivity and Eliashberg equations (7 atoms, 432 k-points, 16-point q-mesh, 8,192-point fine k- and q-mesh): 40 min on 60 vCPUs (Intel Xeon).", "Together these used 40 vCPU-hours."]}}